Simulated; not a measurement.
{"formula": "AlBO3", "space_group": "Pnma", "property": "effective masses", "method": {"name": "r²SCAN without spin–orbit coupling or phonons, as the bare bands' conductivity masses, averaged over each edge's carriers at 300 K", "program": "The DFT code and BoltzTraP2 26.3.1", "known_error": "We have no test on bands as narrow as its holes', whose masses depend strongly on the functional, and whose real carriers often hop as small polarons, while in our tests the electrons' masses of 12 semiconductors were 8% off HSE06's."}, "notes": ["A carrier's mass is the harmonic mean over directions.", "The distance to the next band is the least at one k-point, among the states within 0.1 eV of the edge.", "Coordinates of k are in the reciprocal axes of the conventional cell.", "The remaining notes are on the crystal's structure and ground state.", "The gap in r²SCAN is typically 20 to 30% too narrow, by our tests."], "caution": "The crystal's structure or ground state is in some doubt; see the notes after the results.", "structure": {"cell": {"a": 5.346, "b": 7.161, "c": 4.266}, "sites": [["Al", "4a", 0, 0, 0], ["B", "4c", 0.1298, 0.25, 0.4984], ["O", "4c", 0.0342, 0.25, 0.2006], ["O", "8d", 0.1885, 0.0868, 0.6552]], "relaxed_in": "r²SCAN", "starting_structure": "a calculated one from the Alexandria database"}, "values": {"electron_mass_mₑ": 1.1, "electron_masses_by_direction_mₑ": {"along a": 1.1, "along b": 1.1, "along c": 1.3}, "electron_density_of_states_mass_mₑ": 1.7, "effective_density_of_conduction_states_at_300_K_per_cm3": 5.7e+19, "conduction_bottom_at": "near k = (0, 0, 0.43)", "distance_to_the_next_conduction_band_eV": 0.0, "hole_mass_mₑ": 5.8, "hole_masses_by_direction_mₑ": {"along b": 2.9, "along a": 10, "along c": 13}, "hole_density_of_states_mass_mₑ": 11, "effective_density_of_valence_states_at_300_K_per_cm3": 9.3e+20, "valence_top_at": "near k = (0, 0, 0.12)", "distance_to_the_next_valence_band_eV": 0.03}, "ground_state": {"method": "r²SCAN", "program": "dft", "energy_above_hull_meV_per_atom": 49, "magnetic_order": "none"}, "notes_on_the_results": {"notes": ["The remaining notes are on the crystal's structure and ground state.", "Another structure of this formula, a measured one (COD 9011183) in space group R-3c, lies 48 meV per atom below the crystal."]}, "run_times": {"this_property": ["r²SCAN single point with band energies, 6 runs (20 atoms, 72 k-points): from 6 s (bands at 73 k-points) to 9 s (bands at 320 k-points) on 16 vCPUs (AMD EPYC), summing to 46 s.", "r²SCAN single point with band energies (20 atoms, 72 k-points, bands at 2 k-points): 5 s on 4 vCPUs (AMD EPYC).", "BoltzTraP2, band interpolation and Boltzmann transport (20 atoms, 6 bands, 631 irreducible k-points): 23 s on 4 vCPUs (AMD EPYC).", "Together these used 14 vCPU-minutes."]}}